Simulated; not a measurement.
{"formula": "KLaSiS4", "space_group": "P2_1/m", "property": "band gap", "method": {"name": "HSE06, without phonons or spin–orbit coupling, but for the values that name the coupling", "program": "dft", "known_error": "In our tests on 150 semiconductors to which it gave 1 to 4 eV, HSE06 missed the measured gap by 0.3 eV on average, and was up to about 1 eV too narrow in ionic ones."}, "notes": ["Coordinates of k are in the reciprocal axes of the conventional cell."], "structure": {"cell": {"a": 6.564, "b": 6.571, "c": 8.604, "beta": 107.51}, "sites": [["K", "2e", 0.2218, 0.25, 0.4326], ["La", "2e", 0.267, 0.25, 0.9476], ["Si", "2e", 0.7103, 0.25, 0.8092], ["S", "2e", 0.8898, 0.25, 0.0619], ["S", "2e", 0.906, 0.25, 0.6564], ["S", "4f", 0.5002, 0.0024, 0.2317]], "relaxed_in": "r²SCAN+rVV10", "starting_structure": "a calculated one from the Materials Project"}, "values": {"band_gap_eV": 3.54, "gap_type": "indirect", "valence_top_at": "Γ", "conduction_bottom_at": "zone-boundary point k = (0.5, 0, 0)", "least_direct_gap_eV": 3.61, "least_direct_gap_at": "zone-boundary point k = (0.5, 0, 0)", "band_gap_with_spin_orbit_eV": 3.54}, "ground_state": {"method": "r²SCAN+rVV10", "program": "dft", "energy_above_hull_meV_per_atom": 0, "band_gap_eV": 2.97, "magnetic_order": "none"}, "notes_on_the_results": {"notes": ["Spin–orbit coupling doesn't change the gap in r²SCAN on this structure, and so is taken not to change HSE06's."]}, "run_times": {"this_property": ["HSE06 single point with band energies (14 atoms, 24 k-points, bands at 3 k-points): 23 s on 16 vCPUs (AMD EPYC).", "r²SCAN single point (14 atoms, 24 k-points): 7 s on 4 vCPUs (AMD EPYC).", "r²SCAN single point (14 atoms, 120 k-points): 8 s on 16 vCPUs (AMD EPYC).", "r²SCAN single point with band energies (14 atoms, 24 k-points, bands at 76 k-points): 9 s on 16 vCPUs (AMD EPYC).", "r²SCAN single point with band energies (14 atoms, 24 k-points, bands at 21 k-points): 11 s on 4 vCPUs (AMD EPYC).", "r²SCAN+SOC single point with band energies (14 atoms, 24 k-points, with a search for the band edges over many further k-points): 14 s on 16 vCPUs (AMD EPYC).", "Together these used 16 vCPU-minutes.", "Of these, the runs added for a study of the band edges with spin–orbit coupling (methods run: r²SCAN, r²SCAN+SOC) used 9.5 vCPU-minutes.", "A calculation may also rest on runs that weren't added for it."]}}